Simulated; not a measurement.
{"formula": "Ru4RhAl5", "space_group": "P4/mmm", "property": "orbital make-up of the electronic states", "method": {"name": "r²SCAN, with Löwdin's projections of the states", "program": "our DFT code", "known_error": "In our tests on 61 crystals, our DFT code and VASP agreed within 0.05 eV on a centre and 1 point on a share nine times in ten, but another choice of orbitals often changes a share by 10 to 60% of itself, and typically moves a centre by 0.1 eV, or by 0.3 for an early metal's d and 0.7 for a metal's p."}, "notes": ["Our DFT code projects the states on free atoms' orbitals, made orthogonal by Löwdin's method, and our own script averages over energy, so counts and shares are approximate.", "A shell's centre is the mean energy of the middle 80% of its filled states, over all its element's atoms, and its marks are the means around their 10% and 90% points. Its count includes its share of the bonds, so a formally empty shell has one too.", "Energies are from the Fermi level, and states are counted down to −12 eV, or −17 for Al 3p. A shell may have gaps between its marks, so its centre is a mean and needn't be a level. Weight in a distant band can pull a mark far out, and the centre too.", "Densities of states are of both spins, and are converged to about 5%, except beside narrow peaks and in dips. Those at the Fermi level are averaged over about 0.1 eV, so beside a steep edge they take in its tail.", "The rest of the states lies in shells that aren't named, such as most elements' outer s, or in no orbital, as between the atoms. Most metals' empty p shells aren't projected on, so their neighbours' counts and shares take in part of that weight."], "values": {"filled_shells": {"Ru 4d": {"electrons_per_atom": 7.6, "centre_eV": -2.13, "lower_mark_eV": -4.9, "upper_mark_eV": -0.5}, "Rh 4d": {"electrons_per_atom": 8.5, "centre_eV": -2.87, "lower_mark_eV": -5.2, "upper_mark_eV": -1.2}, "Al 3p": {"electrons_per_atom": 2.0, "centre_eV": -3.79, "lower_mark_eV": -7.1, "upper_mark_eV": -1.0}}, "states_at_the_fermi_level_per_eV_per_atom": 0.64, "mean_states_per_eV_per_atom_in_ranges_from_the_fermi_level": {"−1.5 to 0 eV": 1.09, "−0.3 to 0 eV": 0.72, "0 to 0.3 eV": 0.55, "0 to 1.5 eV": 0.25}, "shares_at_the_fermi_level_percent": {"Ru 4d": 79, "Al 3p": 11, "Rh 4d": 5, "the rest": 5}, "states_at_the_fermi_level_per_eV_per_atom_of_its_element": {"Ru 4d": 1.27, "Rh 4d": 0.33, "Al 3p": 0.15}}, "structure": {"cell": {"a": 2.979, "c": 14.926}, "sites": [["Ru", "2g", 0, 0, 0.2], ["Ru", "2g", 0, 0, 0.4001], ["Rh", "1a", 0, 0, 0], ["Al", "1d", 0.5, 0.5, 0.5], ["Al", "2h", 0.5, 0.5, 0.1024], ["Al", "2h", 0.5, 0.5, 0.3]], "relaxed_in": "r²SCAN", "starting_structure": "a calculated one from the Alexandria database"}, "ground_state": {"method": "r²SCAN", "program": "our DFT code", "energy_above_hull_meV_per_atom": 7, "magnetic_order": "none"}, "notes_on_the_results": {"notes": ["Within 1.5 eV of the Fermi level the density of states, per eV and atom and averaged over about 0.1 eV, is highest (1.43) at −1.05 eV. It stays above half of that from −2.48 to −0.12 eV, which reaches beyond those 1.5 eV. Within 1.5 eV of the Fermi level it is lowest (0.14) at +1.40 eV."]}, "run_times": {"this_property": ["Our DFT code, r²SCAN single point with density of states (10 atoms, 432 k-points, 2,420-point k-mesh for the density of states): 12 s on 16 vCPUs (AMD EPYC)."]}}